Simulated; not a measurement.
{"formula": "Ca4CuAu", "space_group": "C2/c", "property": "plasma frequency and Fermi velocity", "method": {"name": "r²SCAN", "program": "The DFT code and BoltzTraP2 26.3.1", "known_error": "In our tests on 28 metals, its plasma frequencies missed the measured ones by 13% in the median and were mostly too high, most of all in the magnets Fe and FeSn, at 1.7 and 2.6 times the measured."}, "notes": ["BoltzTraP2 interpolated the bands from 3372 irreducible k-points. The sums over the Fermi surface are at 300 K, without spin–orbit coupling. The plasma frequency is Drude's, unscreened. All electrons are taken to have one mean free path λ, which isn't calculated. Correlations that make electrons heavier are left out."], "values": {"plasma_frequency_eV": 3.05, "rms_fermi_velocity_1e5_m_per_s": 3.95, "resistivity_times_mean_free_path_1e-16_ohm_m2": 22.6, "lowest_plasma_frequency_eV": 2.89, "highest_plasma_frequency_eV": 3.34, "resistivity_times_mean_free_path_along_best_axis_1e-16_ohm_m2": 18.7, "resistivity_times_mean_free_path_along_worst_axis_1e-16_ohm_m2": 26.4}, "structure": {"cell": {"a": 8.6, "b": 12.587, "c": 6.811, "beta": 105.54}, "sites": [["Ca", "8f", 0.0966, 0.1797, 0.0323], ["Ca", "8f", 0.1913, 0.4287, 0.4471], ["Cu", "4e", 0, 0.9999, 0.25], ["Au", "4e", 0, 0.6293, 0.25]], "relaxed_in": "r²SCAN", "starting_structure": "a calculated one from the Alexandria database"}, "ground_state": {"method": "r²SCAN", "program": "dft", "energy_above_hull_meV_per_atom": 78, "magnetic_order": "none"}, "notes_on_the_results": {"notes": ["The plasma frequency is 3.34 eV at 6° from a, 2.90 at 6° from the normal to the ab plane and 2.89 along b, with a root mean square of 3.05. On their own k-mesh, these sums have 0.67 states per eV and atom at the Fermi level.", "The resistivity times λ is 18.7 × 10⁻¹⁶ Ω m² at 2° from a, 24.0 at 2° from the normal to the ab plane and 26.4 along b, with a harmonic mean of 22.6."]}, "run_times": {"this_property": ["r²SCAN single point with band energies, 12 runs (12 atoms, 150 k-points): from 24 s (bands at 76 k-points) to 2.2 min (bands at 1,124 k-points) on 16 vCPUs, summing to 9.9 min.", "BoltzTraP2, band interpolation and Boltzmann transport, 4 runs (12 atoms, 8 bands): from 2 s (76 irreducible k-points) to 9 s (1,294 irreducible k-points) on 4 vCPUs (AMD EPYC), summing to 17 s.", "BoltzTraP2, band interpolation and Boltzmann transport (12 atoms, 8 bands, 3,372 irreducible k-points): 22 s on 32 vCPUs (AMD EPYC).", "Together these used 2.9 vCPU-hours."]}}